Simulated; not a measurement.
{"formula": "KHgF2", "space_group": "Pm", "property": "orbital make-up of the electronic states", "method": {"name": "r²SCAN, with Löwdin's projections of the states", "program": "our DFT code", "known_error": "In our tests on 61 crystals, our DFT code and VASP agreed within 0.05 eV on a centre and 1 point on a share nine times in ten, but another choice of orbitals often changes a share by 10 to 60% of itself, and typically moves a centre by 0.1 eV, or by 0.3 for an early metal's d and 0.7 for a metal's p."}, "notes": ["Our DFT code projects the states on free atoms' orbitals, made orthogonal by Löwdin's method, and our own script averages over energy, so counts and shares are approximate.", "A shell's centre is the mean energy of the middle 80% of its filled states, over all its element's atoms, and its marks are the means around their 10% and 90% points. Its count includes its share of the bonds, so a formally empty shell has one too.", "What a shell has below the lowest energy that is counted, as in the 2s bands of N, O and F, is left out, so its count can be short.", "Energies are from the valence-band top, and states are counted down to −12 eV, or −17 for K 3p and Hg 5d. A shell may have gaps between its marks, so its centre is a mean and needn't be a level. Weight in a distant band can pull a mark far out, and the centre too.", "The shares of the highest filled and the lowest empty state are means over any states that are degenerate with them. Those within 0.3 eV can differ, since a flatter band nearby can outweigh that state.", "These states are calculated without spin–orbit coupling, which would split Hg 5d.", "The remaining notes are on the crystal's structure and ground state.", "The gap of a halide in r²SCAN is typically 25 to 35% too narrow, by our tests."], "caution": "Some of these results are doubtful; see the notes after them.", "structure": {"cell": {"a": 6.757, "b": 3.667, "c": 7.584, "beta": 102.83}, "sites": [["K", "1a", 0, 0, 0], ["K", "1b", 0.4332, 0.5, 0.8454], ["Hg", "1a", -0.0016, 0, 0.5268], ["Hg", "1a", 0.6656, 0, 0.2917], ["F", "1a", 0.3194, 0, 0.6113], ["F", "1a", 0.3893, 0, 0.0954], ["F", "1b", 0.03, 0.5, 0.7593], ["F", "1b", 0.7673, 0.5, 0.0871]], "relaxed_in": "r²SCAN", "starting_structure": "a calculated one from the Alexandria database"}, "values": {"filled_shells": {"K 3p": {"electrons_per_atom": 6.0, "centre_eV": -11.08, "lower_mark_eV": -11.3, "upper_mark_eV": -10.8}, "Hg 5d": {"electrons_per_atom": 9.9, "centre_eV": -4.85, "lower_mark_eV": -6.0, "upper_mark_eV": -3.1}, "F 2p": {"electrons_per_atom": 5.8, "centre_eV": -2.1, "lower_mark_eV": -4.1, "upper_mark_eV": -1.4}}, "shares_within_0.3_eV_of_the_valence_band_top_percent": {"F 2p": 35, "Hg 5d": 3, "the rest": 62}, "shares_within_0.3_eV_of_the_conduction_band_bottom_percent": {"F 2p": 16, "Hg 5d": 7, "the rest": 78}, "shares_of_the_highest_filled_state_percent": {"F 2p": 31, "Hg 5d": 3, "the rest": 66}, "shares_of_the_lowest_empty_state_percent": {"F 2p": 15, "Hg 5d": 7, "the rest": 79}}, "ground_state": {"method": "r²SCAN", "program": "our DFT code", "energy_above_hull_meV_per_atom": 63, "magnetic_order": "none"}, "notes_on_the_results": {"notes": ["The highest energy at which K 3p holds most of the states is −10.73 eV, and the next band begins 4.05 eV above that.", "The rest of the states lies in shells that aren't named, such as most elements' outer s, or in no orbital, as between the atoms. At the valence-band top and conduction-band bottom it is so large that the named shells are a poor description. Most metals' empty p shells aren't projected on, so their neighbours' counts and shares take in part of that weight."]}, "run_times": {"this_property": ["Our DFT code, r²SCAN single point with density of states (8 atoms, 112 k-points, 1,080-point k-mesh for the density of states): 22 s on 16 vCPUs (Intel Xeon)."]}}